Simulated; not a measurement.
{"formula": "RbAgTeCl6", "space_group": "P312", "property": "refractive index and optical absorption", "method": {"name": "r²SCAN+rVV10 by independent particles, moved to HSE06's gap, without excitons, local fields, phonons or spin–orbit coupling", "program": "dft", "known_error": "In our tests on 54 crystals with direct gaps over 1.2 eV, it missed the refractive index measured below the gap by 3% on average, while Abbe numbers were about a quarter too high, and absorption near the edge was often only half the measured."}, "notes": ["If p, d or f levels of Te form a band edge, spin–orbit coupling mixes them, which can brighten a weak or forbidden transition, though not one that parity forbids, and can shrink the spread between polarisations.", "The onsets share the error of HSE06's gap. In our tests on 80 compounds of Cu or Ag, HSE06 missed the measured gap by 0.35 eV on average, and was usually too narrow.", "Coordinates of k are in the reciprocal axes of the conventional cell.", "The remaining notes are on the crystal's structure and ground state.", "r²SCAN+rVV10 puts Cu's and Ag's filled d levels too high, so such a compound's gap is typically 1 to 2 eV too narrow, and can close.", "With spin–orbit coupling a gap in r²SCAN+rVV10 is usually too narrow, so it needn't be nearer the real one than the gap without."], "caution": "Some of these results are doubtful; see the notes after them.", "values": {"refractive_index_at_long_wavelengths": 1.92, "electronic_permittivity": 3.67, "refractive_index_at_589_nm": 2.0, "refractive_index_at_589_nm_by_polarisation": {"across c": 2.02, "along c": 1.95}, "birefringence_at_long_wavelengths": 0.047, "birefringence_at_589_nm": 0.064, "abbe_number": 15, "onset_of_direct_absorption_at_1_per_μm_eV": 3.8, "onset_above_band_gap_eV": 0.09, "onset_of_direct_absorption_at_10_per_μm_eV": 4.0, "direct_absorption_at_589_nm_per_μm": 0, "efficiency_of_an_ideal_solar_cell_0.5_μm_thick_by_direct_absorption_percent": 0.3}, "structure": {"cell": {"a": 6.955, "c": 6.806}, "sites": [["Rb", "1a", 0, 0, 0], ["Ag", "1d", "1/3", "2/3", 0.5], ["Te", "1f", "2/3", "1/3", 0.5], ["Cl", "6l", 0.3825, 0.0191, 0.7176]], "relaxed_in": "r²SCAN+rVV10", "starting_structure": "a calculated one from the Alexandria database"}, "ground_state": {"method": "r²SCAN+rVV10", "program": "dft", "energy_above_hull_meV_per_atom": 55, "magnetic_order": "none"}, "notes_on_the_results": {"notes": ["Every transition is moved up by 1.01 eV, which makes the least direct gap 3.73 eV, as in HSE06. That is also its band gap, to within 0.02 eV.", "The transition across r²SCAN+rVV10's least direct gap, at a point near k = (0.33, 0.33, 0.22), is weak: its Kane energy 2|p|²/m is 0.03 eV, as a mean over polarisations (0.04 across c and 0.00 along c). The first transition at that point whose mean Kane energy is 1 eV or more lies 0.84 eV higher.", "Some polarisation reaches 1 per μm at 3.79 eV, and at 4.14 eV all of them do, a spread of 0.35 eV. By axis, it is first reached at 3.79 eV across c and 4.14 eV along c.", "Up to 11 eV, the mean ε₂, smoothed by 0.1 eV, has 5 peaks, of which the lowest in energy and the most prominent are 8.5 at 4.6 eV, 7.0 at 6.9 eV, 1.8 at 8.7 eV and 1.9 at 9.6 eV.", "Spin–orbit coupling, which is left out, narrows the least direct gap by 0.39 eV, and may move the onsets by as much."]}, "run_times": {"this_property": ["HSE06 single point with band energies (9 atoms, 4×4×4 k-mesh, bands at 4 k-points): 35 s on 16 vCPUs (Intel Xeon).", "r²SCAN+rVV10 single point with independent-particle optics (9 atoms, 4×4×4 k-mesh, 93 bands, k·p interpolation between the k-points): 27 s on 4 vCPUs (AMD EPYC).", "r²SCAN+rVV10 single point with independent-particle optics (9 atoms, 4×4×4 k-mesh, 1 k-point for the optics, 21 empty bands): 20 s on 4 vCPUs (AMD EPYC).", "Together these used 12 vCPU-minutes."]}}